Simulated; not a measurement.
{"formula": "K4CeY3Te8", "space_group": "R-3m", "property": "orbital make-up of the electronic states", "method": {"name": "r²SCAN+rVV10, with Löwdin's projections of the states", "program": "our DFT code", "known_error": "In our tests on 61 crystals, our DFT code and VASP agreed within 0.05 eV on a centre and 1 point on a share nine times in ten, but another choice of orbitals often changes a share by 10 to 60% of itself, and typically moves a centre by 0.1 eV, or by 0.3 for an early metal's d and 0.7 for a metal's p."}, "notes": ["Our DFT code projects the states on free atoms' orbitals, made orthogonal by Löwdin's method, and our own script averages over energy, so counts and shares are approximate.", "A shell's centre is the mean energy of the middle 80% of its filled states, over all its element's atoms, and its marks are the means around their 10% and 90% points. Its count includes its share of the bonds, so a formally empty shell has one too.", "Energies are from the valence-band top, and states are counted down to −12 eV, or −17 for K 3p, Ce 5d, Y 4d, Te 5s and Te 5p. A shell may have gaps between its marks, so its centre is a mean and needn't be a level. Weight in a distant band can pull a mark far out, and the centre too.", "The shares of the highest filled and the lowest empty state are means over any states that are degenerate with them. Those within 0.3 eV can differ, since a flatter band nearby can outweigh that state.", "The rest of the states lies in shells that aren't named, such as most elements' outer s, or in no orbital, as between the atoms. Most metals' empty p shells aren't projected on, so their neighbours' counts and shares take in part of that weight.", "The d shells of Ce and Y are wide enough to take in part of the neighbours' states, so their weight in the filled states can be too high.", "These states are calculated without spin–orbit coupling, which would split Ce 4f and Te 5p.", "The remaining notes are on the crystal's structure and ground state.", "r²SCAN leaves the 4f electron of trivalent Ce at the Fermi level, which can make an insulator a metal. A partly filled 4f shell has several states in r²SCAN, and a calculation can end in one that is up to 0.1 eV per atom above the lowest.", "The ground state leaves out spin–orbit coupling, which may narrow its gap.", "r²SCAN+rVV10 can choose the wrong magnetic order, or give one to a crystal that really has none."], "caution": "The crystal's structure or ground state is in some doubt; see the notes after the results.", "structure": {"cell": {"a": 9.019, "c": 24.293}, "sites": [["K", "3a", 0, 0, 0], ["K", "9e", 0.5, 0, 0], ["Ce", "3b", 0, 0, 0.5], ["Y", "9d", 0.5, 0, 0.5], ["Te", "6c", 0, 0, 0.237], ["Te", "18h", 0.1627, 0.8373, 0.0952]], "relaxed_in": "r²SCAN+rVV10", "starting_structure": "a calculated one from the Alexandria database"}, "values": {"filled_shells": {"K 3p": {"electrons_per_atom": 6.0, "centre_eV": -14.4, "lower_mark_eV": -14.5, "upper_mark_eV": -14.2}, "Ce 5d": {"electrons_per_atom": 1.8, "centre_eV": null, "lower_mark_eV": null, "upper_mark_eV": -1.8}, "Ce 4f": {"electrons_per_atom": 1.2, "centre_eV": -0.17, "lower_mark_eV": -1.5, "upper_mark_eV": 0.0}, "Y 4d": {"electrons_per_atom": 1.8, "centre_eV": null, "lower_mark_eV": null, "upper_mark_eV": -1.8}, "Te 5s": {"electrons_per_atom": 1.7, "centre_eV": -10.71, "lower_mark_eV": -11.0, "upper_mark_eV": -10.5}, "Te 5p": {"electrons_per_atom": 4.8, "centre_eV": -2.29, "lower_mark_eV": -3.4, "upper_mark_eV": -1.4}}, "shares_within_0.3_eV_of_the_valence_band_top_percent": {"Ce 4f": 99}, "shares_within_0.3_eV_of_the_conduction_band_bottom_percent": {"Ce 4f": 73, "Y 4d": 15, "Ce 5d": 4, "Te 5p": 3, "the rest": 4}, "shares_of_the_highest_filled_state_percent": {"Ce 4f": 100}, "shares_of_the_lowest_empty_state_percent": {"Y 4d": 60, "Ce 5d": 19, "Te 5p": 6, "the rest": 14}, "other_spins_edge_below_the_valence_band_top_eV": 0.71, "other_spins_edge_above_the_conduction_band_bottom_eV": 0.04, "top_and_bottom_have_opposite_spins": false}, "ground_state": {"method": "r²SCAN+rVV10", "program": "our DFT code", "energy_above_hull_meV_per_atom": 3, "magnetic_order": "ferromagnetic", "kind_of_order_is_decided_in_this_method": false}, "notes_on_the_results": {"notes": ["Part of Ce 5d lies far down, among the s bands, which pull its lower mark down to −9.5 eV, and can pull its centre too, which comes out at −3.09 eV, so neither is given as a value.", "Part of Y 4d lies far down, among the s bands, which pull its lower mark down to −9.1 eV, and can pull its centre too, which comes out at −2.97 eV, so neither is given as a value.", "The highest energy at which K 3p holds most of the states is −14.19 eV, and the next band begins 2.80 eV above that.", "The remaining notes are on the crystal's structure and ground state.", "The magnetic order is undecided, since the lowest states are too close to rank with confidence. The spins lie 9.0 Å or more apart and hardly couple, so they would be paramagnetic at all but the lowest temperatures.", "Beside the open 4f shell of trivalent Ce, the gap in r²SCAN+rVV10 usually opens at the 4f levels, and one of this size was typically a third of HSE06's in our tests."]}, "run_times": {"this_property": ["Our DFT code, r²SCAN+rVV10 single point with density of states (16 atoms, 4×4×4 k-mesh, 8×8×8 k-mesh for the density of states, spin-polarised): 3.0 min on 16 vCPUs (Intel Xeon)."]}}